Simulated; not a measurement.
{"formula": "Ba3Ta5O15", "space_group": "P4/mbm", "property": "surface energy and work function", "of": {"face": "(1 0 0)", "termination": "TaO (out of TaO2), with O (out of TaO2) at 0.89 Å, Ba at 1.52 Å, O at 1.68 Å, O at 1.88 Å, TaO at 2.68 Å, O at 2.79 Å, O at 3.57 Å, BaTaO at 3.65 Å, O at 3.74 Å, O at 4.52 Å, TaO at 4.63 Å, O at 5.43 Å, O at 5.63 Å, Ba at 5.79 Å and TaO2 at 6.35 Å beneath it as cut"}, "method": {"name": "r²SCAN on a slab", "program": "dft", "known_error": "In our r²SCAN tests, work functions were 0.2 eV too low on average and up to 0.7 (37 faces of 16 crystals), and five elements' mean surface energies within 21% of measurement; compounds' are untested."}, "notes": ["The surface stress is rough: in our test on one face of a metal, it went from 0.8 to 1.9 N/m with the mesh and the thickness.", "The cut isn't flat, but goes round some atoms.", "The slab is bare and stoichiometric. A learned potential (PET-OMat) chose its cut and starting positions, from which r²SCAN relaxed it, with its middle held. A reconstruction may have been missed, and no other thickness was tried.", "The values leave out spin–orbit coupling."], "caution": "The crystal's structure or ground state is in some doubt; see the notes after the results.", "structure": {"cell": {"a": 12.637, "c": 3.982}, "sites": [["Ba", "2a", 0, 0, 0], ["Ba", "4g", 0.1693, 0.6693, 0], ["Ta", "2c", 0, 0.5, 0.5], ["Ta", "8j", 0.0766, 0.2131, 0.5], ["O", "2d", 0, 0.5, 0], ["O", "4h", 0.2813, 0.7813, 0.5], ["O", "8i", 0.0779, 0.2084, 0], ["O", "8j", 0.0067, 0.6563, 0.5], ["O", "8j", 0.0683, 0.8595, 0.5]], "relaxed_in": "r²SCAN", "starting_structure": "a calculated one from the Materials Project", "slab": {"atoms": 46, "thickness_A": 12.6, "surface_cell": {"a": 3.98, "b": 12.64, "gamma": 90.0}}}, "values": {"surface_energy_J_per_m2": 1.47, "work_function_eV": 3.3, "tensile_surface_stress_averaged_over_directions_N_per_m": 0.4, "outer_atoms_move_out_from_slab_middle_A": {"Ta": -0.35, "O": -0.07}}, "ground_state": {"method": "r²SCAN", "program": "dft", "energy_above_hull_meV_per_atom": 0, "magnetic_order": "none"}, "notes_on_the_results": {"notes": ["The cut breaks 19.9 Ba–O (2.81 to 3.23 Å) and 7.9 Ta–O (2.00 to 2.05 Å) bonds per nm², besides 7.9 Ba–O (3.37 Å) contacts, for the two new faces together.", "Another cut of this face gives 1.33 J/m².", "The remaining notes are on the crystal's structure and ground state.", "The ground state's Fermi level lies about 0.5 eV above a gap of about 3.0 eV, with 2 electrons between them for every 46 atoms. A functional without exact exchange, or a high symmetry, can spread out a carrier that the real crystal traps."]}, "run_times": {"this_property": ["The learned potential PET-OMat, first guess at the structure, which DFT may not use (46 atoms): 12 s on 4 vCPUs (AMD EPYC).", "The learned potential PET-OMat, screening and relaxations of candidate slabs, 4 runs: from 2.3 min (at most 112 atoms, 1 face) to 8.2 min (at most 200 atoms, 5 faces) on 16 vCPUs (AMD EPYC), summing to 17 min.", "r²SCAN relaxation in a fixed cell, 5 runs (cell with vacuum): from 77 s (46 atoms, 30 k-points, 7 steps) to 7.3 min (138 atoms, 9 k-points, 9 steps) on 16 vCPUs (AMD EPYC), summing to 23 min.", "r²SCAN single point, 8 runs: from 69 s (46 atoms, 448 k-points) to 5.6 min (138 atoms, 25 k-points, cell with vacuum) on 16 vCPUs (AMD EPYC), summing to 23 min.", "Together these used 17 vCPU-hours.", "These runs were for 5 cuts of its faces together."]}}